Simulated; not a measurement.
{"reaction": "B(NH2)(NMe2)2 → B(NH2)(NMe2) + NMe2", "what": "Loss of NMe2 from aminobis(dimethylamino)borane as a radical, in the gas", "ligands": {"NH2": "amido", "NMe2": "dimethylamido"}, "about": "Each species is calculated as one uncharged molecule in vacuum, in its lowest form found, whatever its form in a real solid, liquid or vapour. Molecules are chosen to fill series, and some have never been made.", "series": ["Loss of NMe2 from M(NH2)(NMe2)2 as a radical, in the gas", "Loss of X from B(NH2)X2 as a radical, in the gas", "Loss of NMe2 from B(NMe2)2Z as a radical, in the gas", "Loss of NMe2 from B(NMe2)ₙ(NH2)₃₋ₙ as a radical, in the gas"], "method": {"program": "The DFT code, in Gaussian basis sets, with all electrons and scalar relativity (X2C).", "structures": "Shapes, conformers and spins were searched with the learned potential OrbMol-v2. The lowest few of each spin were then relaxed in PBE0-D3(BJ), which also gave the harmonic vibrations. That used x2c-TZVPPall on C and H, and the energies' basis on other atoms.", "energies": "Single points on those structures, each with a search for lower electronic states, in x2c-TZVPPall (quadruple zeta from K on) with added diffuse functions, and with no counterpoise correction. Open shells are unrestricted, and so is a singlet where that lowers it. Each species has the spin that is lowest in ωB97M-V, which is the main method. ωB97M(2) is a double hybrid.", "CCSD(T)": "On restricted Hartree–Fock orbitals, in x2c-TZVPPall, plus MP2's change on going to x2c-QZVPPall with added diffuse functions. Hf to Hg instead have cc-pwCVTZ-PP and cc-pwCVQZ-PP, with core potentials. The valence is correlated, with any shells just under it, and the rest is frozen. It isn't extrapolated to a complete basis.", "thermal_terms": "An ideal gas at 1 bar, of rigid rotors with PBE0-D3(BJ)'s unscaled harmonic vibrations. The entropy of modes under about 100 cm⁻¹ is damped by Grimme's formula. Only one conformer counts, so entropies and free energies of floppy molecules are rough. All the methods share these terms, and the spin–orbit shift.", "charges_and_bond_orders": "Intrinsic charges and spin populations come from the DFT code's own form of intrinsic atomic orbitals, and bond orders are Wiberg–Mayer indices in similar orbitals.", "spin_orbit_coupling": "Only degenerate radicals' first-order lowering is counted, from their PBE0 orbitals, or for a free atom from the DFT code's built-in PBE atom."}, "check_against_measurements": "This reaction counts as unchecked, as the check had too few cases like it. On 36 measured main-group bond enthalpies (nearly all to H, halogens or alkyls, and none of them to Ga or In), ωB97M-V is off by a mean of 10 kJ/mol (3.1%), and passes the marks that were set beforehand.", "check_of_the_search": "Of 139 random reactions that were searched again, with 2.5 times the effort and other random starts, 0 of 263 species and 2 of 32 saddles came out over 4 kJ/mol lower. The largest fall in a barrier was 41 kJ/mol (13%). The reaction enthalpies moved by a mean of 0.1 kJ/mol (0.04%). That leaves out 1 whose repeat hadn't ended.", "products_less_reactants": {"enthalpy_at_298_K_kJ_per_mol": {"ωB97M-V": 464.7, "PBE0-D3(BJ)": 437.5, "r²SCAN-D4": 418.3, "ωB97M(2)": 463.0, "CCSD(T)": 458.8}, "agreement": "The 5 values agree on its sign. They span 46 kJ/mol, or 10% of ωB97M-V's.", "its_parts_kJ_per_mol": {"ωB97M-V electronic energy": 482.0, "spin–orbit shift": 0.0, "PBE0-D3(BJ) zero-point energy": -21.9, "heating to 298 K": 4.6}, "PBE0-D3(BJ)_entropy_at_298_K_J_per_mol_K": 205, "ωB97M-V_Gibbs_energy_at_1_bar_kJ_per_mol": {"298 K": 404, "500 K": 362, "700 K": 322}, "D3(BJ)_dispersion's_part_of_PBE0's_value_kJ_per_mol": 13.7}, "the_broken_bond_in_PBE0-D3(BJ)": {"ligand": "NMe2", "distances_Å": {"B–N": 1.435}, "bond_order": 1.11, "relaxed_force_constant_N_per_m": 523, "ligand's_intrinsic_charge_e": -0.13, "ligand's_Bader_charge_e": -0.75, "electronic_energy_to_part_the_unrelaxed_fragments_kJ_per_mol": 473, "their_relaxation_afterwards_kJ_per_mol": {"the rest": -17, "the ligand": -2}}, "ceilings_on_the_rate": {"method": "A rough ceiling, as no path was searched: the equilibrium constant, times the rate at which the two products would rejoin if every collision of hard spheres 5 Å across did so, and at most kT/h. A barrier to rejoining, a change of spin or the need to line up makes the real rate lower, perhaps by powers of ten. It's the forward rate alone, in the high-pressure limit, so a small molecule at a reactor's pressure can be far slower, and a surface far faster. The rates aren't checked against measurements, and an error of 10 kJ/mol changes one 8-fold at 300 °C. The methods share their entropies, whose error can be tenfold too, and isn't in the spread.", "200 °C": {"log10_of_the_rate_per_s": {"ωB97M-V": -30.7, "PBE0-D3(BJ)": -27.7, "r²SCAN-D4": -25.6, "ωB97M(2)": -30.6, "CCSD(T)": -30.1}, "spread_across_methods_in_powers_of_ten": 5.1, "in_ωB97M-V": {"set_by": "the products' parting", "ΔH_kJ_per_mol": 464, "log10_of_the_prefactor_of_exp(−ΔH/RT)_per_s": 20.5}}, "300 °C": {"log10_of_the_rate_per_s": {"ωB97M-V": -21.8, "PBE0-D3(BJ)": -19.4, "r²SCAN-D4": -17.6, "ωB97M(2)": -21.7, "CCSD(T)": -21.3}, "spread_across_methods_in_powers_of_ten": 4.2, "in_ωB97M-V": {"set_by": "the products' parting", "ΔH_kJ_per_mol": 464, "log10_of_the_prefactor_of_exp(−ΔH/RT)_per_s": 20.4}}, "400 °C": {"log10_of_the_rate_per_s": {"ωB97M-V": -15.6, "PBE0-D3(BJ)": -13.5, "r²SCAN-D4": -12.0, "ωB97M(2)": -15.5, "CCSD(T)": -15.1}, "spread_across_methods_in_powers_of_ten": 3.6, "in_ωB97M-V": {"set_by": "the products' parting", "ΔH_kJ_per_mol": 463, "log10_of_the_prefactor_of_exp(−ΔH/RT)_per_s": 20.3}}}, "species": [{"species": "B(NH2)(NMe2)2", "name": "aminobis(dimethylamino)borane", "formula": "C4H14BN3", "spin": "singlet", "starts_relaxed": {"by the learned potential": 32, "by DFT, until clearly higher": 1}, "in_PBE0-D3(BJ)": {"bonds_to_the_centre": [{"ligand": "NH2", "count": 1, "distances_Å": {"B–N": 1.427}, "bond_order": 1.17, "relaxed_force_constant_N_per_m": 550, "ligand's_intrinsic_charge_e": -0.13}, {"ligand": "NMe2", "count": 2, "distances_Å": {"B–N": 1.435}, "bond_order": 1.11, "relaxed_force_constant_N_per_m": 523, "ligand's_intrinsic_charge_e": -0.13}], "angles_degrees": {"N–B–N": [120, 121]}, "centre's_charge_e": {"intrinsic": 0.39, "Bader": 2.25}, "dipole_moment_D": 0.54, "highest_filled_level_eV": -5.71, "orbital_gap_eV": 5.47, "zero_point_energy_kJ_per_mol": 518.3, "entropy_at_298_K_J_per_mol_K": 415, "strongest_harmonic_infrared_bands_[cm⁻¹,km/mol]": [[1442, 199], [1558, 248], [1629, 175], [2969, 212], [2982, 212]], "atoms_Å": "B 0.000 0.000 0.000; N 1.370 0.281 0.284; H 1.916 -0.253 0.933; H 1.877 1.030 -0.146; C -0.435 2.373 -0.724; N -0.802 0.985 -0.667; C -1.864 0.648 -1.577; H 0.013 2.652 -1.690; H 0.273 2.614 0.068; H -1.315 3.012 -0.584; H -1.633 0.994 -2.594; H -2.818 1.111 -1.289; H -2.005 -0.430 -1.620; C 0.252 -2.410 0.685; N -0.560 -1.264 0.384; C -1.931 -1.426 0.788; H 0.365 -2.576 1.768; H -0.195 -3.321 0.268; H 1.244 -2.303 0.247; H -2.472 -0.487 0.690; H -2.450 -2.190 0.193; H -1.995 -1.738 1.839"}}, {"species": "B(NH2)(NMe2)", "name": "amido(dimethylamido)boron", "formula": "C2H8BN2", "spin": "doublet", "⟨S²⟩_in_ωB97M-V": 0.752, "starts_relaxed": {"by the learned potential": 32, "by DFT, until clearly higher": 1}, "in_PBE0-D3(BJ)": {"bonds_to_the_centre": [{"ligand": "NH2", "count": 1, "distances_Å": {"B–N": 1.401}, "bond_order": 1.29, "relaxed_force_constant_N_per_m": 612, "ligand's_intrinsic_charge_e": -0.11}, {"ligand": "NMe2", "count": 1, "distances_Å": {"B–N": 1.397}, "bond_order": 1.25, "relaxed_force_constant_N_per_m": 623, "ligand's_intrinsic_charge_e": -0.08}], "angles_degrees": {"N–B–N": [129]}, "centre's_charge_e": {"intrinsic": 0.19, "Bader": 1.57}, "centre's_intrinsic_spin_population": 0.94, "dipole_moment_D": 1.55, "highest_filled_level_eV": -5.16, "orbital_gap_eV": 4.41, "zero_point_energy_kJ_per_mol": 293.6, "entropy_at_298_K_J_per_mol_K": 341, "strongest_harmonic_infrared_bands_[cm⁻¹,km/mol]": [[339, 157], [1561, 92], [1621, 251], [3007, 88], [3042, 73]], "atoms_Å": "B 0.000 0.000 0.000; N -0.597 1.141 -0.553; H -1.245 1.745 -0.072; H -0.404 1.433 -1.492; C 0.524 -1.727 1.710; N -0.162 -0.534 1.281; C -1.016 0.039 2.293; H 1.147 -2.101 0.899; H -0.187 -2.512 1.995; H 1.164 -1.526 2.578; H -0.443 0.314 3.186; H -1.510 0.938 1.924; H -1.794 -0.669 2.602"}}, {"species": "NMe2", "name": "dimethylaminyl radical", "formula": "C2H6N", "smiles": "C[N]C", "spin": "doublet", "⟨S²⟩_in_ωB97M-V": 0.754}], "run_times": ["search over shapes, conformers and spins, with the learned potential OrbMol-v2, 3 runs (9 to 22 atoms): 11 to 66 s each on 4 vCPUs (AMD EPYC).", "PBE0-D3(BJ) relaxations and vibrations, in the DFT code (22 atoms): 91 s on 8 vCPUs (AMD EPYC).", "single points in four functionals, with PBE0's charges and bond orders, in the DFT code (22 atoms): 103 s on 8 vCPUs (AMD EPYC).", "PBE0-D3(BJ) relaxations and vibrations, in the DFT code, 2 runs (9 to 13 atoms): 16 to 110 s each on 4 vCPUs (AMD EPYC).", "single points in four functionals, with PBE0's charges and bond orders, in the DFT code, 2 runs (9 to 13 atoms): 31 to 51 s each on 4 vCPUs (AMD EPYC).", "CCSD(T) in a triple-zeta basis, and MP2 in a quadruple-zeta one, in the DFT code, 2 runs (13 to 22 atoms): 104 to 432 s each on 16 vCPUs (AMD EPYC).", "CCSD(T) in a triple-zeta basis, and MP2 in a quadruple-zeta one, in the DFT code (9 atoms): 28 s on 8 vCPUs (AMD EPYC).", "PBE0-D3(BJ) single points of the two unrelaxed fragments, in the DFT code (13 atoms): 9 s on 4 vCPUs (AMD EPYC)."]}